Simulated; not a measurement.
{"formula": "In3ZrSe6", "space_group": "P2_1/m", "property": "electric field gradients and quadrupole couplings", "method": {"name": "r²SCAN+rVV10", "program": "dft", "known_error": "In our tests on 74 crystals, 83 quadrupole couplings of various elements lay typically 10% from the measured ones, and within 25% four times in five, though small ones can be far off."}, "notes": ["The gradients are for atoms at rest. Vzz is the tensor's principal value of largest size. A coupling is the size of eQVzz/h, for the isotope's tabulated quadrupole moment Q (Stone, IAEA, INDC(NDS)-0833, 2021). A site's number counts its element's sites in the structure's order.", "Spin–orbit coupling is left out, which can move the gradients at and beside In. In our tests it moved some heavy elements' by next to nothing, and Bi's in Bi₂Se₃ by over half."], "caution": "Some of these results are doubtful; see the notes after them.", "structure": {"cell": {"a": 11.723, "b": 3.908, "c": 12.571, "beta": 113.94}, "sites": [["In", "2e", 0.0743, 0.25, 0.4494], ["In", "2e", 0.6119, 0.25, 0.3047], ["In", "2e", 0.7968, 0.25, 0.7915], ["Zr", "2e", 0.3152, 0.25, 0.9823], ["Se", "2e", 0.3249, 0.25, 0.5412], ["Se", "2e", 0.3577, 0.25, 0.2355], ["Se", "2e", 0.5058, 0.25, 0.899], ["Se", "2e", 0.7564, 0.25, 0.1938], ["Se", "2e", 0.8585, 0.25, 1.0134], ["Se", "2e", 0.9596, 0.25, 0.7066]], "relaxed_in": "r²SCAN+rVV10", "starting_structure": "a calculated one from the Alexandria database"}, "values": {"sites": {"In1": {"Vzz_1e21_V_per_m2": -6.2, "asymmetry": 0.49, "Vzz_axis": "at 51° to its shortest bond (to Se)", "isotope": "115In", "quadrupole_coupling_size_MHz": 116, "highest_NQR_line_MHz": 18.9}, "In2": {"Vzz_1e21_V_per_m2": 9.2, "asymmetry": 0.9, "Vzz_axis": "at 70° to its shortest bond (to Se)", "isotope": "115In", "quadrupole_coupling_size_MHz": 172, "highest_NQR_line_MHz": 26.6}, "In3": {"Vzz_1e21_V_per_m2": -10.1, "asymmetry": 0.35, "Vzz_axis": "at 13° to its shortest bond (to Se)", "isotope": "115In", "quadrupole_coupling_size_MHz": 189, "highest_NQR_line_MHz": 31.1}, "Zr": {"Vzz_1e21_V_per_m2": 4.11, "asymmetry": 0.26, "isotope": "91Zr", "quadrupole_coupling_size_MHz": 17.5, "highest_NQR_line_MHz": 5.18}, "Se1": {"Vzz_1e21_V_per_m2": -8.3, "asymmetry": 0.51}, "Se2": {"Vzz_1e21_V_per_m2": 13.3, "asymmetry": 0.94}, "Se3": {"Vzz_1e21_V_per_m2": 3.07, "asymmetry": 0.95}, "Se4": {"Vzz_1e21_V_per_m2": 20.1, "asymmetry": 0.01}, "Se5": {"Vzz_1e21_V_per_m2": 16.0, "asymmetry": 0.01}, "Se6": {"Vzz_1e21_V_per_m2": -18.3, "asymmetry": 0.99}}}, "ground_state": {"method": "r²SCAN+rVV10", "program": "dft", "energy_above_hull_meV_per_atom": 100, "magnetic_order": "none"}, "notes_on_the_results": {"notes": ["By Löwdin's projections, In1's p orbital along the axis of Vzz holds 0.64 electrons, and the two across it 0.49 each on average; In2's p orbital along the axis of Vzz holds 0.49 electrons, and the two across it 0.54 each on average; In3's p orbital along the axis of Vzz holds 0.58 electrons, and the two across it 0.50 each on average. These counts move charge from anions to cations, so they compare only between sites with like neighbours, and to about 0.03 electron. In our tests an imbalance of under 0.2 electron followed the gradient poorly.", "At Zr, Se1, Se2, Se3, Se4, Se5 and Se6, a coarser mesh of k-points may change the gradient by up to a quarter, or by 0.04 × 10²¹ V/m² where it is small.", "Where the asymmetry is near 1, Vzz's sign and axis say little."]}, "run_times": {"this_property": ["r²SCAN+rVV10 single point with electric field gradients, 2 runs (20 atoms): 34 s (168 k-points) and 52 s (360 k-points) on 16 vCPUs (AMD EPYC).", "r²SCAN+rVV10 single point (20 atoms, 168 k-points): 46 s on 16 vCPUs (AMD EPYC).", "Together these used 35 vCPU-minutes."]}}